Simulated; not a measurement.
{"formula": "Ti5O9", "space_group": "P1", "property": "infrared spectrum", "method": {"name": "r²SCAN+U (U = 1.4 eV on Ti), from the harmonic vibrations at Γ and the Born charges, with those charges from Berry phases, and with the electronic permittivity in HSE06", "program": "dft", "known_error": "In our tests of r²SCAN on 200 measured infrared and Raman lines of 41 crystals, half of the frequencies were within 1.6% and nine in ten within 7%, soft ones worst, but no intensity was compared with a measurement; none of those tests was on a magnet."}, "notes": ["In our tests HSE06's electronic permittivity was 5% below the measured one in MnO, and 7 to 25% below PBEsol+U's in four oxides.", "By symmetry, the optical modes are 81A, seen in both Raman and infrared spectra.", "The remaining notes are on the crystal's structure and ground state.", "A real form can lie above another if it is made at high pressure or temperature. DFT can also misrank two forms, as r²SCAN puts rutile above anatase, and hcp Co above bcc.", "r²SCAN+U can choose the wrong magnetic order, or give one to a crystal that really has none.", "A U can give moments to a compound with one d electron that really has none, as it does the metal SrVO₃, and VO₂, whose ions really pair."], "caution": "Some of these results are doubtful; see the notes after them.", "structure": {"cell": {"a": 5.627, "b": 7.11, "c": 8.55, "alpha": 69.9, "beta": 74.65, "gamma": 71.39}, "sites": [["Ti", "1a", 0, 0, 0], ["Ti", "1a", 0.0164, 0.4991, 0.0012], ["Ti", "1a", 0.0895, 0.4674, 0.626], ["Ti", "1a", 0.0865, 0.9707, 0.6312], ["Ti", "1a", 0.3768, 0.1688, 0.2169], ["Ti", "1a", 0.3859, 0.6708, 0.2201], ["Ti", "1a", 0.4479, 0.1468, 0.8485], ["Ti", "1a", 0.4659, 0.6421, 0.8515], ["Ti", "1a", 0.731, 0.3192, 0.4185], ["Ti", "1a", 0.7306, 0.8216, 0.4279], ["O", "1a", 0.014, 0.31, 0.2325], ["O", "1a", 0.111, 0.6671, 0.4088], ["O", "1a", 0.1454, 0.6933, 0.0625], ["O", "1a", 0.1468, 0.6736, 0.7442], ["O", "1a", 0.3174, 0.9668, 0.1046], ["O", "1a", 0.3182, 0.9485, 0.79], ["O", "1a", 0.3537, 0.9715, 0.4517], ["O", "1a", 0.421, 0.3573, 0.9633], ["O", "1a", 0.4428, 0.3362, 0.6179], ["O", "1a", 0.482, 0.3661, 0.2887], ["O", "1a", 0.6436, 0.6262, 0.3433], ["O", "1a", 0.6473, 0.6306, 0.0061], ["O", "1a", 0.7201, 0.6275, 0.6697], ["O", "1a", 0.7516, 0.0158, 0.1843], ["O", "1a", 0.816, 0.0149, 0.8467], ["O", "1a", 0.8204, 0.0201, 0.509], ["O", "1a", 0.9863, 0.2836, 0.5643], ["O", "1a", 1.0444, 0.2927, 0.8801]], "relaxed_in": "r²SCAN+U (U = 1.4 eV on Ti)", "starting_structure": "a measured one from the Crystallography Open Database"}, "values": {"infrared_active_lines": 81, "strongest_line_cm-1": 290, "its_intensity_km_per_mol": 2018, "total_intensity_km_per_mol": 23747, "highest_polar_longitudinal_frequency_cm-1": 815, "lines": [{"frequency_cm-1": 118, "symmetry": "A", "relative_intensity": 3, "raman_active": true, "kinetic_energy": "Ti 79%, O 21%"}, {"frequency_cm-1": 132, "symmetry": "A", "relative_intensity": 6, "raman_active": true, "kinetic_energy": "Ti 77%, O 23%"}, {"frequency_cm-1": 138, "symmetry": "A", "relative_intensity": 2, "raman_active": true, "kinetic_energy": "Ti 86%"}, {"frequency_cm-1": 146, "symmetry": "A", "relative_intensity": 2, "raman_active": true, "kinetic_energy": "Ti 81%, O 19%"}, {"frequency_cm-1": 149, "symmetry": "A", "relative_intensity": 0, "raman_active": true, "kinetic_energy": "Ti 83%, O 17%"}, {"frequency_cm-1": 162, "symmetry": "A", "relative_intensity": 14, "raman_active": true, "kinetic_energy": "Ti 79%, O 21%"}, {"frequency_cm-1": 164, "symmetry": "A", "relative_intensity": 15, "raman_active": true, "kinetic_energy": "Ti 88%"}, {"frequency_cm-1": 170, "symmetry": "A", "relative_intensity": 6, "raman_active": true, "kinetic_energy": "Ti 55%, O 45%"}, {"frequency_cm-1": 177, "symmetry": "A", "relative_intensity": 6, "raman_active": true, "kinetic_energy": "Ti 71%, O 29%"}, {"frequency_cm-1": 188, "symmetry": "A", "relative_intensity": 13, "raman_active": true, "kinetic_energy": "Ti 70%, O 30%"}, {"frequency_cm-1": 191, "symmetry": "A", "relative_intensity": 4, "raman_active": true, "kinetic_energy": "Ti 72%, O 28%"}, {"frequency_cm-1": 192, "symmetry": "A", "relative_intensity": 14, "raman_active": true, "kinetic_energy": "Ti 68%, O 32%"}, {"frequency_cm-1": 198, "symmetry": "A", "relative_intensity": 25, "raman_active": true, "kinetic_energy": "Ti 59%, O 41%"}, {"frequency_cm-1": 200, "symmetry": "A", "relative_intensity": 33, "raman_active": true, "kinetic_energy": "Ti 61%, O 39%"}, {"frequency_cm-1": 209, "symmetry": "A", "relative_intensity": 17, "raman_active": true, "kinetic_energy": "Ti 53%, O 47%"}, {"frequency_cm-1": 218, "symmetry": "A", "relative_intensity": 2, "raman_active": true, "kinetic_energy": "Ti 55%, O 45%"}, {"frequency_cm-1": 231, "symmetry": "A", "relative_intensity": 16, "raman_active": true, "kinetic_energy": "O 65%, Ti 35%"}, {"frequency_cm-1": 234, "symmetry": "A", "relative_intensity": 0, "raman_active": true, "kinetic_energy": "O 56%, Ti 44%"}, {"frequency_cm-1": 239, "symmetry": "A", "relative_intensity": 37, "raman_active": true, "kinetic_energy": "O 53%, Ti 47%"}, {"frequency_cm-1": 255, "symmetry": "A", "relative_intensity": 37, "raman_active": true, "kinetic_energy": "Ti 55%, O 45%"}, {"frequency_cm-1": 264, "symmetry": "A", "relative_intensity": 80, "raman_active": true, "kinetic_energy": "O 53%, Ti 47%"}, {"frequency_cm-1": 270, "symmetry": "A", "relative_intensity": 48, "raman_active": true, "kinetic_energy": "O 63%, Ti 37%"}, {"frequency_cm-1": 273, "symmetry": "A", "relative_intensity": 12, "raman_active": true, "kinetic_energy": "O 68%, Ti 32%"}, {"frequency_cm-1": 280, "symmetry": "A", "relative_intensity": 9, "raman_active": true, "kinetic_energy": "O 66%, Ti 34%"}, {"frequency_cm-1": 285, "symmetry": "A", "relative_intensity": 4, "raman_active": true, "kinetic_energy": "O 65%, Ti 35%"}, {"frequency_cm-1": 290, "symmetry": "A", "relative_intensity": 100, "raman_active": true, "kinetic_energy": "O 65%, Ti 35%"}, {"frequency_cm-1": 296, "symmetry": "A", "relative_intensity": 24, "raman_active": true, "kinetic_energy": "O 72%, Ti 28%"}, {"frequency_cm-1": 298, "symmetry": "A", "relative_intensity": 11, "raman_active": true, "kinetic_energy": "O 60%, Ti 40%"}, {"frequency_cm-1": 303, "symmetry": "A", "relative_intensity": 5, "raman_active": true, "kinetic_energy": "O 75%, Ti 25%"}, {"frequency_cm-1": 316, "symmetry": "A", "relative_intensity": 2, "raman_active": true, "kinetic_energy": "O 60%, Ti 40%"}, {"frequency_cm-1": 318, "symmetry": "A", "relative_intensity": 8, "raman_active": true, "kinetic_energy": "O 50%, Ti 50%"}, {"frequency_cm-1": 327, "symmetry": "A", "relative_intensity": 82, "raman_active": true, "kinetic_energy": "O 63%, Ti 37%"}, {"frequency_cm-1": 329, "symmetry": "A", "relative_intensity": 5, "raman_active": true, "kinetic_energy": "O 81%, Ti 19%"}, {"frequency_cm-1": 333, "symmetry": "A", "relative_intensity": 5, "raman_active": true, "kinetic_energy": "O 68%, Ti 32%"}, {"frequency_cm-1": 340, "symmetry": "A", "relative_intensity": 17, "raman_active": true, "kinetic_energy": "O 63%, Ti 37%"}, {"frequency_cm-1": 350, "symmetry": "A", "relative_intensity": 19, "raman_active": true, "kinetic_energy": "O 59%, Ti 41%"}, {"frequency_cm-1": 354, "symmetry": "A", "relative_intensity": 16, "raman_active": true, "kinetic_energy": "O 65%, Ti 35%"}, {"frequency_cm-1": 356, "symmetry": "A", "relative_intensity": 0, "raman_active": true, "kinetic_energy": "O 65%, Ti 35%"}, {"frequency_cm-1": 362, "symmetry": "A", "relative_intensity": 1, "raman_active": true, "kinetic_energy": "O 51%, Ti 49%"}, {"frequency_cm-1": 363, "symmetry": "A", "relative_intensity": 3, "raman_active": true, "kinetic_energy": "O 56%, Ti 44%"}, {"frequency_cm-1": 371, "symmetry": "A", "relative_intensity": 1, "raman_active": true, "kinetic_energy": "O 68%, Ti 32%"}, {"frequency_cm-1": 374, "symmetry": "A", "relative_intensity": 17, "raman_active": true, "kinetic_energy": "O 73%, Ti 27%"}, {"frequency_cm-1": 382, "symmetry": "A", "relative_intensity": 0, "raman_active": true, "kinetic_energy": "O 65%, Ti 35%", "motion": "stretches Ti–O"}, {"frequency_cm-1": 386, "symmetry": "A", "relative_intensity": 1, "raman_active": true, "kinetic_energy": "O 75%, Ti 25%", "motion": "stretches Ti–O"}, {"frequency_cm-1": 389, "symmetry": "A", "relative_intensity": 4, "raman_active": true, "kinetic_energy": "O 69%, Ti 31%", "motion": "stretches Ti–O"}, {"frequency_cm-1": 394, "symmetry": "A", "relative_intensity": 6, "raman_active": true, "kinetic_energy": "O 80%, Ti 20%", "motion": "stretches Ti–O"}, {"frequency_cm-1": 396, "symmetry": "A", "relative_intensity": 29, "raman_active": true, "kinetic_energy": "O 83%, Ti 17%", "motion": "stretches Ti–O"}, {"frequency_cm-1": 404, "symmetry": "A", "relative_intensity": 24, "raman_active": true, "kinetic_energy": "O 76%, Ti 24%", "motion": "stretches Ti–O"}, {"frequency_cm-1": 411, "symmetry": "A", "relative_intensity": 16, "raman_active": true, "kinetic_energy": "O 87%"}, {"frequency_cm-1": 417, "symmetry": "A", "relative_intensity": 19, "raman_active": true, "kinetic_energy": "O 75%, Ti 25%", "motion": "stretches Ti–O"}, {"frequency_cm-1": 423, "symmetry": "A", "relative_intensity": 16, "raman_active": true, "kinetic_energy": "O 77%, Ti 23%", "motion": "stretches Ti–O"}, {"frequency_cm-1": 424, "symmetry": "A", "relative_intensity": 0, "raman_active": true, "kinetic_energy": "O 77%, Ti 23%", "motion": "stretches Ti–O"}, {"frequency_cm-1": 427, "symmetry": "A", "relative_intensity": 8, "raman_active": true, "kinetic_energy": "O 67%, Ti 33%"}, {"frequency_cm-1": 437, "symmetry": "A", "relative_intensity": 17, "raman_active": true, "kinetic_energy": "O 70%, Ti 30%"}, {"frequency_cm-1": 447, "symmetry": "A", "relative_intensity": 1, "raman_active": true, "kinetic_energy": "O 79%, Ti 21%"}, {"frequency_cm-1": 453, "symmetry": "A", "relative_intensity": 3, "raman_active": true, "kinetic_energy": "O 84%, Ti 16%", "motion": "stretches Ti–O"}, {"frequency_cm-1": 459, "symmetry": "A", "relative_intensity": 24, "raman_active": true, "kinetic_energy": "O 90%", "motion": "stretches Ti–O"}, {"frequency_cm-1": 468, "symmetry": "A", "relative_intensity": 32, "raman_active": true, "kinetic_energy": "O 85%", "motion": "stretches Ti–O"}, {"frequency_cm-1": 471, "symmetry": "A", "relative_intensity": 17, "raman_active": true, "kinetic_energy": "O 80%, Ti 20%", "motion": "stretches Ti–O"}, {"frequency_cm-1": 477, "symmetry": "A", "relative_intensity": 6, "raman_active": true, "kinetic_energy": "O 75%, Ti 25%", "motion": "stretches Ti–O"}, {"frequency_cm-1": 482, "symmetry": "A", "relative_intensity": 14, "raman_active": true, "kinetic_energy": "O 74%, Ti 26%", "motion": "stretches Ti–O"}, {"frequency_cm-1": 492, "symmetry": "A", "relative_intensity": 2, "raman_active": true, "kinetic_energy": "O 74%, Ti 26%"}, {"frequency_cm-1": 497, "symmetry": "A", "relative_intensity": 33, "raman_active": true, "kinetic_energy": "O 73%, Ti 27%", "motion": "stretches Ti–O"}, {"frequency_cm-1": 507, "symmetry": "A", "relative_intensity": 8, "raman_active": true, "kinetic_energy": "O 78%, Ti 22%", "motion": "stretches Ti–O"}, {"frequency_cm-1": 513, "symmetry": "A", "relative_intensity": 7, "raman_active": true, "kinetic_energy": "O 84%, Ti 16%", "motion": "stretches Ti–O"}, {"frequency_cm-1": 523, "symmetry": "A", "relative_intensity": 6, "raman_active": true, "kinetic_energy": "O 77%, Ti 23%", "motion": "stretches Ti–O"}, {"frequency_cm-1": 536, "symmetry": "A", "relative_intensity": 12, "raman_active": true, "kinetic_energy": "O 84%, Ti 16%", "motion": "stretches Ti–O"}, {"frequency_cm-1": 540, "symmetry": "A", "relative_intensity": 8, "raman_active": true, "kinetic_energy": "O 92%", "motion": "stretches Ti–O"}, {"frequency_cm-1": 550, "symmetry": "A", "relative_intensity": 25, "raman_active": true, "kinetic_energy": "O 88%", "motion": "stretches Ti–O"}, {"frequency_cm-1": 551, "symmetry": "A", "relative_intensity": 8, "raman_active": true, "kinetic_energy": "O 88%", "motion": "stretches Ti–O"}, {"frequency_cm-1": 572, "symmetry": "A", "relative_intensity": 13, "raman_active": true, "kinetic_energy": "O 92%", "motion": "stretches Ti–O"}, {"frequency_cm-1": 583, "symmetry": "A", "relative_intensity": 25, "raman_active": true, "kinetic_energy": "O 90%", "motion": "stretches Ti–O"}, {"frequency_cm-1": 601, "symmetry": "A", "relative_intensity": 21, "raman_active": true, "kinetic_energy": "O 89%", "motion": "stretches Ti–O"}, {"frequency_cm-1": 611, "symmetry": "A", "relative_intensity": 2, "raman_active": true, "kinetic_energy": "O 93%", "motion": "stretches Ti–O"}, {"frequency_cm-1": 623, "symmetry": "A", "relative_intensity": 9, "raman_active": true, "kinetic_energy": "O 89%", "motion": "stretches Ti–O"}, {"frequency_cm-1": 656, "symmetry": "A", "relative_intensity": 4, "raman_active": true, "kinetic_energy": "O 87%", "motion": "stretches Ti–O"}, {"frequency_cm-1": 667, "symmetry": "A", "relative_intensity": 0, "raman_active": true, "kinetic_energy": "O 92%", "motion": "stretches Ti–O"}, {"frequency_cm-1": 698, "symmetry": "A", "relative_intensity": 2, "raman_active": true, "kinetic_energy": "O 86%", "motion": "stretches Ti–O"}, {"frequency_cm-1": 699, "symmetry": "A", "relative_intensity": 23, "raman_active": true, "kinetic_energy": "O 94%", "motion": "stretches Ti–O"}, {"frequency_cm-1": 730, "symmetry": "A", "relative_intensity": 3, "raman_active": true, "kinetic_energy": "O 87%", "motion": "stretches Ti–O"}, {"frequency_cm-1": 773, "symmetry": "A", "relative_intensity": 2, "raman_active": true, "kinetic_energy": "O 91%", "motion": "stretches Ti–O"}]}, "ground_state": {"method": "r²SCAN+U", "program": "dft", "energy_above_hull_meV_per_atom": 11, "magnetic_order": "ferromagnetic", "kind_of_order_is_decided_in_this_method": false}, "notes_on_the_results": {"notes": ["The second strongest line, at 327 cm⁻¹, is 82% as strong as the strongest, so a small error could make them change places.", "The Born charges, as means over directions and each element's atoms, are 4.96 for Ti and −2.76 for O.", "The lines are at their harmonic, transverse frequencies. Stability away from Γ wasn't calculated. Intensities are areas, averaged over directions and for a mole of the formula as it's written. A relative one has the largest as 100. Only the main shares of the kinetic energy are given. A line with no motion named may still stretch bonds.", "The remaining notes are on the crystal's structure and ground state.", "Started from a learned potential's guess instead, DFT relaxes the crystal into another form, with space group P1 and 10.71 Å³ per atom, which is 9 meV per atom lower.", "Another structure of this formula, in space group P-1, lies 9 meV per atom below the crystal.", "The magnetic order is undecided, since the lowest states are too close to rank with confidence.", "The magnetic order is in doubt, since the runs that ranked the orders may have filled the orbitals differently."]}, "run_times": {"this_property": ["r²SCAN+U finite-difference Γ-point phonons with their ground state (28 atoms, 140 k-points, spin-polarised): 4.4 h on 16 vCPUs (AMD EPYC).", "r²SCAN+U single point with Berry-phase polarisation, 169 runs (28 atoms, 210 k-points, spin-polarised): 4.9 to 12 min each on 16 vCPUs, summing to 20 h.", "HSE06 single point (28 atoms, 30 k-points, spin-polarised): 20 min on 16 vCPUs (AMD EPYC).", "HSE06 DFPT permittivity and Born charges with their ground state (28 atoms, 30 k-points, spin-polarised): 1.7 h on 32 vCPUs (AMD EPYC).", "Together these used 447 vCPU-hours."]}}